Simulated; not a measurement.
{"formula": "Mg2Pt9Ga", "space_group": "P4/mmm", "property": "relaxed structure and formation energy", "method": {"name": "r²SCAN", "program": "our DFT code", "known_error": "On alloys and other crystals with few anions or none in our tests, it missed measured formation enthalpies by 0.05 eV per atom and volumes by 1.5% on average. Its competing phases and elements may have used any of our builds. Put on one zero, their energies agreed within 0.13 meV per atom in nine of ten, but about one magnetic run in fifty ended in another state."}, "notes": ["A learned potential took the relaxation's first steps, and DFT finished it. No distortion of lower symmetry was looked for, except any that an order of spins or orbitals brings, so the crystal may be unstable against one.", "The values with spin–orbit coupling rest on a further run, with no atom moved. All the others leave it out. In our tests on six compounds, our DFT code and VASP differed by 0.01 eV per atom on average in the coupling's effect on the formation energy.", "The hull is built from a list of measured and predicted phases of these elements, in the same method. Most of those were relaxed by a learned potential and then loosely by DFT, which in a few left the potential's cell as it was.", "In our tests the cohesive energies of 22 transition metals missed by 0.4 eV per atom on average, and a compound carries its elements' errors in proportion.", "The states at the Fermi level are averaged over about 0.1 eV.", "A label such as Pt1 counts that element's sites, in the structure's order.", "The formation energy is relative to hcp Mg, fcc Pt and α-Ga.", "Our list of phases has no other structure of this formula, so none was compared."], "structure": {"cell": {"a": 3.922, "c": 11.762}, "sites": [["Mg", "2g", 0, 0, 0.3327], ["Pt", "1c", 0.5, 0.5, 0], ["Pt", "2e", 0, 0.5, 0.5], ["Pt", "2h", 0.5, 0.5, 0.3326], ["Pt", "4i", 0, 0.5, 0.1647], ["Ga", "1a", 0, 0, 0]], "relaxed_in": "r²SCAN", "before_relaxation": {"source": "a calculated one from the Alexandria database", "space_group": "P4/mmm", "cell": {"a": 3.955, "c": 11.873}, "sites": [["Mg", "2g", 0, 0, 0.3325], ["Pt", "1c", 0.5, 0.5, 0], ["Pt", "2e", 0, 0.5, 0.5], ["Pt", "2h", 0.5, 0.5, 0.3326], ["Pt", "4i", 0, 0.5, 0.1649], ["Ga", "1a", 0, 0, 0]]}}, "values": {"formation_energy_eV_per_atom": -0.57, "energy_above_hull_meV_per_atom": 7, "cohesive_energy_eV_per_atom": 5.35, "band_gap_eV": 0.0, "states_at_fermi_level_per_eV_per_atom": 0.79, "unenhanced_sommerfeld_coefficient_mJ_per_K2_per_mol_of_atoms": 1.86, "density_g_per_cm3": 17.2, "volume_Å3_per_atom": 15.07, "magnetic_order": "none", "formation_energy_with_spin_orbit_eV_per_atom": -0.537, "band_gap_with_spin_orbit_eV": 0.0, "states_at_fermi_level_with_spin_orbit_per_eV_per_atom": 0.84, "dimensions_of_bonding": 3, "is_polar": false, "nearest_neighbours_Å": {"Pt–Ga": 2.76, "Pt–Pt": 2.76, "Mg–Pt": 2.77}, "neighbours": {"Mg": "12 Pt (4 at 2.77 and 8 at 2.78 Å) [cuboctahedron]", "Pt1": "8 Pt at 2.76 Å and 4 Ga at 2.77 Å [cuboctahedron]", "Pt2": "8 Pt (4 at 2.77 and 4 at 2.78 Å) and 4 Mg at 2.78 Å [cuboctahedron]", "Pt3": "4 Mg at 2.77 Å and 8 Pt at 2.78 Å [cuboctahedron]", "Pt4": "8 Pt (2 at 2.76, 4 at 2.77 and 2 at 2.78 Å), 2 Ga at 2.76 Å and 2 Mg at 2.78 Å [cuboctahedron]", "Ga": "12 Pt (8 at 2.76 and 4 at 2.77 Å) [cuboctahedron]"}, "shortest_distances_of_other_pairs_Å": {"Mg–Ga": 3.91, "Mg–Mg": 3.92, "Ga–Ga": 3.92}, "lowest_mixture_of_other_formulas": [{"formula": "MgPt3", "space_group": "Pm-3m", "share_of_atoms": 0.667, "formation_energy_eV_per_atom": -0.625, "structure_is_from": "the Materials Project"}, {"formula": "Pt3Ga", "space_group": "P4/mbm", "share_of_atoms": 0.333, "formation_energy_eV_per_atom": -0.48, "structure_is_from": "the Materials Project"}], "energy_above_that_mixture_meV_per_atom": 7}, "notes_on_the_results": {"notes": ["The relaxed crystal is itself among the listed phases, one from Alexandria.", "No lower state came from starting with parallel or opposed spins."]}, "run_times": {"relaxation_and_ground_state": ["The learned potential PET-MAD, first guess at the structure, which DFT may not use (12 atoms): 19 s on 4 vCPUs (AMD EPYC).", "Our DFT code, r²SCAN single point, 12 runs (12 atoms): from 12 s (243 k-points, light settings) to 25 s (486 k-points) on 4 vCPUs (AMD EPYC), summing to 4.1 min.", "Our DFT code, r²SCAN single point, 2 runs (12 atoms, 243 k-points, spin-polarised, light settings): 10 to 17 s each on 16 vCPUs (AMD EPYC).", "Our DFT code, r²SCAN relaxation, 2 runs (12 atoms): 10 s (196 k-points, 5 steps) and 11 s (486 k-points, 4 steps) on 16 vCPUs (AMD EPYC).", "Our DFT code, r²SCAN single point with band energies (12 atoms, 256 k-points, bands at 126 k-points): 21 s on 16 vCPUs (AMD EPYC).", "Our DFT code, r²SCAN single point with density of states (12 atoms, 128 k-points, 1,024-point k-mesh for the density of states): 12 s on 16 vCPUs (AMD EPYC).", "Our DFT code, r²SCAN+SOC single point with density of states (12 atoms, 128 k-points, 1,024-point k-mesh for the density of states): 28 s on 16 vCPUs (AMD EPYC).", "Together these used 47 vCPU-minutes."]}}